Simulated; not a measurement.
{"formula": "BaTi5O11", "space_group": "P2_1/c", "property": "point defect", "of": {"defect": "interstitial Ba"}, "method": {"name": "HSE06 supercell at one k-point, with the atoms relaxed from where r²SCAN left them after a search in PBEsol, and corrected for its size, with r²SCAN's changes of energy in a larger supercell of 272 atoms", "program": "VASP 6.6.1, with our DFT code for the band gap and the permittivities, and pydefect 0.10.1 for the correction", "known_error": "This sort of defect wasn't checked systematically, but donors' levels deeper than 0.1 eV were 0.3 eV from measured ones on average, and anion vacancies' 0.5 eV; those tests had no larger supercell and no relaxation in the hybrid."}, "notes": ["Charges from +2 to 0 were calculated, in a supercell of 136 atoms whose images lie 9.9 Å apart. There, at one mean-value k-point, away from Γ, VASP relaxed 64 defect structures with PBEsol, and then, with r²SCAN, the best at each charge that the defect held. A relaxation stops, often at its first step in the second functional, once it is predicted to gain under 4 meV more in the first or 8 meV in the second, and that gain is counted. One that runs out of steps may have up to 50 meV left. The size correction (after Kumagai and Oba) uses a static permittivity of 41 to 60 by axis.", "In such a compound of Ti, HSE06's gap may be too wide as well as too narrow, and the levels' depths err with it.", "The remaining notes are on the crystal's structure and ground state.", "In a wide-gap oxide of Ti, V, Nb, Ta, Mo or W, the gap in r²SCAN is typically 0 to 15% below the measured edge of absorption, by our tests."], "caution": "Some of these results are doubtful; see the notes after them.", "values": {"host_band_gap_eV": 4.37, "stable_charges": null, "transition_levels": [{"charges": "+2/+1", "above_valence_band_eV": 3.69, "below_conduction_band_eV": 0.68}, {"charges": "+1/0", "above_valence_band_eV": null, "below_conduction_band_eV": null}], "capture_of_a_carrier": {"charge_before": 1, "captures": "hole", "zero_phonon_line_eV": 3.69, "relaxation_energy_eV": 1.02, "mean_phonon_energy_meV": 82, "huang_rhys_factor": 12.4, "classical_barrier_to_nonradiative_capture_eV": 1.74, "emission_peak_if_radiative_eV": 2.67, "emission_width_at_300_K_eV": 0.71}}, "structure": {"cell": {"a": 7.545, "b": 14.091, "c": 9.939, "beta": 130.28}, "sites": [["Ba", "4e", 0.0344, 0.0823, 0.2346], ["Ti", "4e", 0.0239, 0.661, 0.6559], ["Ti", "4e", 0.2395, 0.1758, 0.6894], ["Ti", "4e", 0.295, 0.6611, 0.0512], ["Ti", "4e", 0.4764, 0.5095, 0.7314], ["Ti", "4e", 0.4906, 0.1743, 0.07], ["O", "4e", 0.0195, 0.6037, 0.84], ["O", "4e", 0.0123, 0.7477, 0.0063], ["O", "4e", 0.2114, 0.5716, 0.6713], ["O", "4e", 0.2346, 0.2394, 0.8709], ["O", "4e", 0.2474, 0.0871, 0.0254], ["O", "4e", 0.2666, 0.7412, 0.8749], ["O", "4e", 0.2809, 0.0833, 0.5835], ["O", "4e", 0.2991, 0.5909, 0.2281], ["O", "4e", 0.4799, 0.2412, 0.2428], ["O", "4e", 0.4988, 0.0979, 0.9119], ["O", "4e", 0.5063, 0.5745, 0.1065]], "relaxed_in": "r²SCAN", "starting_structure": "a measured one from the Crystallography Open Database"}, "ground_state": {"method": "r²SCAN", "program": "our DFT code", "energy_above_hull_meV_per_atom": 1, "magnetic_order": "none"}, "notes_on_the_results": {"notes": ["VASP then relaxed the perfect cell and four of the defect's structures in HSE06, on the same lattice. The perfect cell's atoms moved by up to 0.05 Å, which gained 0.20 eV, and the defect's structures were given the same moves beforehand. The valence-band top is the perfect cell's highest level, moved by r²SCAN's step from its k-point to the true top. The gap of 4.37 eV is HSE06's by our DFT code on r²SCAN's structure, plus the 0.08 eV by which relaxing widened it at the cell's k-point.", "The study in r²SCAN has these doubts. A separate search, for the crystal's doping limits, found this defect lower in the first supercell, with a formation energy at the valence-band top of −3.10 eV at a charge of +3. So which charges are stable isn't settled, nor is any level or energy that this undercuts. By this method an electron also traps itself in the perfect crystal, by 0.36 eV, so no more than the rest of its depth binds it to the defect. The hybrid started only from its structures, so a level beside a charge of +3 isn't settled here either.", "With r²SCAN, VASP also relaxed the states that are stable or nearly so in a larger supercell, of 272 atoms whose images lie 15.3 Å apart, and corrected them likewise. That changed their energies by −0.12 eV at +2 and −0.07 eV at +1. HSE06 wasn't run in that cell, and its energies at those charges are given the same changes.", "As the Fermi level rises through the gap, the defect's charge seems to go from +2 to +1, then 0. (+2/+1) lies 3.69 eV above the valence-band top and 0.68 eV below the conduction-band bottom. (+1/0) isn't settled: at a charge of 0, a further electron may well be held like the one before it, but this method can't show by how much. It isn't known whether the defect can turn negative.", "Counting from the valence-band top, the study from r²SCAN's energies, in HSE06's gap of 4.29 eV on r²SCAN's structure, has (+2/+1) at 3.77 eV; (+1/0) not settled. That study's energy at a charge of +1 isn't plain r²SCAN's, whose self-interaction tends to spread a carrier. The trapped electron's energy is taken from its orbital, as calculated in the same structure without that carrier.", "At a charge of +2, it has 7 O at 2.34 to 2.78 Å, and one Ti atom has moved 2.4 Å away from it. At a charge of +1, with one unpaired electron and 80% of the atoms' spin on one Ti, it has 7 O at 2.34 to 2.81 Å, and one Ti atom has moved 2.4 Å away from it.", "The defect's own relaxation in HSE06 gained 0.11 eV at +2, 0.16 eV at +1 and 0.18 eV at 0. With self-interaction taken out, the study in r²SCAN traps an electron 0.52 eV from the conduction-band bottom, at a charge of +1. Methods can differ by half an eV or more on such a carrier, even on one structure.", "At a charge of +1 the defect can capture a hole from the valence-band top, which frees 3.69 eV. The atoms then move, by 2.1 amu^½ Å in mass-weighted distance, and give 1.02 eV to phonons, so the emission peaks at 2.67 eV. Of that relaxation, 0.25 eV is the correction for the cell's size, mostly for the ions' polarisation beyond it. The motion and its forces are only those within the cell. By the forces that set off that motion, the phonons' mean energy is 82 meV, and so the Huang–Rhys factor is 12. That makes the band 0.68 eV wide at half its height in the cold, and 0.71 eV at 300 K. The two states' parabolas cross 1.7 eV up, which is the classical barrier to capture without light. Any error in HSE06's gap passes into these energies. Stiff modes rule the phonons' mean energy, so the Huang–Rhys factor is a lower bound. In our one test, HSE06 put the emission of C in GaN 0.6 eV too low.", "These further numbers aren't settled. By HSE06's own states, at +2, +1 and 0, (+1/0) lies 1.40 eV inside the conduction band.", "Only its likeliest places were calculated, so a lower one may have been missed. At a charge of +2 and +1 it has pushed one Ti so far that it may have taken that atom's site, and left that atom as the interstitial. The two may then cost less apart. Only the nearest neighbours are listed, so longer bonds may be left out."]}, "run_times": {"this_property": ["Our DFT code, r²SCAN single point (68 atoms, 12 k-points): 27 s on 4 vCPUs (Intel Xeon 6975P-C).", "Our DFT code, HSE06 single point with band energies (68 atoms, 8 k-points, bands at 4 k-points): 9.8 min on 32 vCPUs (Intel Xeon).", "Our DFT code, r²SCAN single point with band energies (68 atoms, 24 k-points, bands at 4 k-points): 56 s on 4 vCPUs (AMD EPYC 9R45).", "Our DFT code, r²SCAN DFPT Γ-point phonons, permittivity and Born charges with their ground state (68 atoms, 12 k-points, further k-points of its own for the field's response): 8.8 min on 16 vCPUs (AMD EPYC).", "pydefect, finite-size charge corrections, 52 runs: 2 to 15 s each on 4 vCPUs, summing to 3.1 min.", "Its runs, timed or not, include those on the perfect crystal, and the semilocal search for the defect's structures."]}}